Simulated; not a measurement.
{"material": "amorphous Al₄₈Hf₂₆Ba₁₆Si₁₀ oxide", "family": "amorphous high-κ oxides", "design": {"base": "Al", "second": "Hf", "second_percent": 26, "third": "Si", "third_percent": 10, "fourth": "Ba", "fourth_percent": 16, "nitrogen": 0}, "nominal_atomic_percent": {"Al": 18.46, "Ba": 6.15, "Hf": 10.0, "O": 61.54, "Si": 3.85}, "method": "One cell of this glass, which learned potentials quenched from the melt and DFT then relaxed. One cell's values scatter about the glass's. Springs kept the hot anions from pairing. So fast a quench leaves more disorder than a real glass has, and the composition may really crystallise or unmix. VASP then calculated the cells in r²SCAN+rVV10 at one k-point, without spin. A cell counts as relaxed if no force is over 0.15 eV/Å. A learned potential proposes how the ions follow a strain or a field, and directions in which it slides are pinned. That can leave one cell's modulus a fifth too high. The moduli are Voigt's averages, an upper bound. Neighbours are counted within 1.32 times the cation's usual distance to its three nearest anions, and their means are over the cations. The mean bond length averages each kind of bond's median. The formation energy is from the elements' crystals and molecules, whose runs had their own cutoff and k-meshes, with no correction. The electrons' responses are plain r²SCAN's. The spectrum is of independent electrons on a finer mesh, with the empty bands raised by HSE06's shift. Tauc's line is fitted where α is 30,000 to 200,000 per cm, and no gap is given where it ends well below the cells' lowest transitions. The index is at 633 nm, from ε∞ in a finite field, with that spectrum's dispersion.", "check_against_measurements": {"summary": "Against measurements on dense films and bulk glasses of oxides and oxynitrides, this method's mean error, and its root-mean-square error in a change, were: density 1% low and 5% (45 cases); Young's modulus 18% low and 21% (29 cases); index 1% high and 3% (34 cases); dielectric constant κ 3% low and 37% (76 cases); Tauc gap 13% low and 23% (31 cases, and 1 with no value). Over amorphous materials of all sorts, they were 1% high and 2% for 50 bond lengths, and 1% high and 13% for 53 coordination numbers. No formation energy or thermal conductivity was compared.", "properties": {"density": {"bar": "met", "least_change_taken_as_resolved": "12%"}, "Young's modulus": {"bar": "missed, with an error in a change of 21% (23% among films), against a bar of 11% and 64% for predicting no change", "least_change_taken_as_resolved": "26%"}, "refractive index": {"bar": "missed, with an error in a change of 4.1% among films, against a bar of 3.5% and 19% for predicting no change", "least_change_taken_as_resolved": "7%"}, "dielectric constant κ": {"bar": "missed, with an error in a change of 37% (45% among films), against a bar of 15% and 90% for predicting no change", "least_change_taken_as_resolved": "57%"}, "Tauc gap": {"bar": "missed, with an error in a change of 23%, against a bar of 9% and 39% for predicting no change", "least_change_taken_as_resolved": "26%"}, "mean bond length": {"bar": "missed, with an error in a change of 2.7% among films, against a bar of 2% and 22% for predicting no change", "least_change_taken_as_resolved": "4%"}, "mean coordination number": {"bar": "missed, with an error in a change of 13% (15% among films), against a bar of 10% and 69% for predicting no change", "least_change_taken_as_resolved": "17%"}}}, "atoms_in_the_cell": {"Al": 20, "Ba": 7, "Hf": 10, "O": 63, "Si": 3}, "density_g_per_cm3": 5.26, "youngs_modulus_gpa": 94.78, "mean_coordination": 5.4, "mean_bond_length_angstrom": 2.15, "formation_energy_ev_per_atom": -3.334, "static_dielectric_constant": 11.976, "refractive_index": 1.785, "tauc_gap_ev": 5.728, "bulk_modulus_gpa": 73.546, "shear_modulus_gpa": 36.873, "electronic_dielectric_constant": 3.122, "hse06_gap_between_levels_at_gamma_ev": 5.404, "failures": [], "structure_from_the_learned_potential": {"cubic_cell_side_angstrom": 11.163, "positions_angstrom": {"Al": [[4.669, 8.205, 10.513], [6.889, 4.583, 3.15], [10.154, 10.848, 6.976], [2.867, 2.039, 3.354], [3.838, 3.817, 8.073], [9.7, 10.613, 1.084], [6.872, 11.019, 5.784], [8.52, 6.725, 3.529], [4.72, 2.823, 4.797], [4.907, 10.035, 8.221], [4.713, 1.326, 7.128], [8.933, 8.632, 5.488], [5.999, 8.056, 6.09], [10.967, 10.014, 9.745], [2.878, 6.32, 8.166], [5.367, 5.138, 6.069], [0.709, 6.779, 5.866], [1.945, 4.179, 10.651], [8.218, 5.878, 6.409], [5.036, 0.204, 3.796]], "Ba": [[3.629, 5.769, 2.999], [10.843, 4.089, 3.196], [6.825, 9.122, 2.069], [5.281, 2.211, 0.271], [2.884, 9.374, 5.523], [9.338, 2.21, 10.411], [7.815, 9.17, 8.93]], "Hf": [[0.211, 8.229, 3.358], [0.587, 0.335, 3.373], [1.905, 7.252, 11.047], [1.785, 0.9, 7.923], [10.99, 4.014, 7.101], [9.642, 5.852, 9.381], [8.348, 1.442, 3.521], [1.518, 1.465, 0.357], [10.245, 7.261, 0.701], [7.03, 5.521, 0.338]], "O": [[1.65, 7.349, 4.425], [10.299, 4.013, 8.974], [2.365, 0.61, 4.247], [3.148, 3.481, 4.263], [5.722, 4.247, 4.448], [5.181, 9.779, 9.933], [9.442, 1.162, 7.654], [2.96, 2.71, 10.932], [4.618, 1.769, 3.017], [1.68, 7.174, 7.252], [7.198, 3.678, 10.494], [0.504, 5.076, 5.57], [7.754, 7.656, 6.489], [3.502, 10.879, 7.544], [3.544, 2.04, 8.283], [8.171, 8.354, 3.96], [1.495, 2.163, 2.332], [9.71, 5.935, 7.36], [1.774, 9.628, 2.691], [5.861, 4.423, 1.628], [7.315, 6.219, 2.377], [6.062, 0.148, 7.537], [2.986, 0.083, 0.926], [8.616, 10.255, 6.11], [6.818, 5.015, 7.104], [0.296, 6.192, 10.385], [3.5, 8.56, 0.802], [0.704, 11.062, 6.59], [7.573, 2.856, 8.163], [7.572, 5.679, 9.307], [9.266, 7.711, 10.171], [10.269, 1.586, 3.93], [0.911, 0.389, 9.688], [4.87, 3.143, 6.573], [0.511, 3.182, 11.146], [8.233, 5.48, 4.689], [5.225, 8.444, 7.612], [4.384, 10.035, 2.826], [2.405, 4.7, 8.952], [7.641, 1.544, 5.706], [10.726, 9.987, 4.074], [5.995, 7.268, 0.008], [6.8, 0.138, 3.852], [3.934, 5.386, 7.111], [9.086, 5.544, 0.401], [9.505, 10.671, 10.528], [0.966, 7.311, 1.659], [4.829, 1.024, 5.366], [8.049, 3.257, 2.938], [10.288, 9.631, 8.193], [1.131, 2.587, 7.239], [0.626, 8.812, 10.695], [0.034, 0.306, 1.383], [2.566, 5.438, 0.561], [5.8, 9.633, 5.334], [10.091, 6.628, 2.795], [3.399, 7.343, 9.575], [5.302, 6.727, 5.227], [5.249, 4.085, 9.098], [9.358, 3.375, 6.206], [10.453, 7.754, 5.359], [8.429, 0.448, 1.773], [9.683, 8.957, 1.64]], "Si": [[6.84, 4.231, 8.817], [8.465, 2.244, 6.939], [3.109, 9.881, 1.768]]}}, "structure_relaxed_by_dft": {"cubic_cell_side_angstrom": 11.139, "positions_angstrom": {"Al": [[4.657, 8.179, 10.493], [6.903, 4.602, 3.167], [10.134, 10.833, 6.954], [2.885, 2.012, 3.379], [3.817, 3.819, 8.061], [9.692, 10.588, 1.087], [6.854, 11.011, 5.775], [8.513, 6.722, 3.514], [4.755, 2.793, 4.781], [4.896, 10.014, 8.211], [4.715, 1.341, 7.131], [8.914, 8.633, 5.461], [5.963, 8.05, 6.036], [10.935, 9.979, 9.721], [2.852, 6.308, 8.142], [5.344, 5.108, 6.056], [0.691, 6.753, 5.825], [1.916, 4.166, 10.627], [8.19, 5.868, 6.379], [5.04, 0.133, 3.841]], "Ba": [[3.588, 5.759, 3.025], [10.876, 4.076, 3.085], [6.83, 9.125, 2.032], [5.249, 2.236, 0.325], [2.799, 9.351, 5.57], [9.3, 2.195, 10.372], [7.789, 9.106, 8.891]], "Hf": [[0.193, 8.227, 3.34], [0.591, 0.34, 3.392], [1.911, 7.229, 11.029], [1.783, 0.91, 7.918], [10.971, 4.024, 7.064], [9.628, 5.835, 9.362], [8.332, 1.461, 3.514], [1.51, 1.449, 0.362], [10.236, 7.223, 0.708], [7.021, 5.506, 0.34]], "O": [[1.644, 7.337, 4.407], [10.286, 3.996, 8.947], [2.372, 0.591, 4.275], [3.171, 3.459, 4.272], [5.74, 4.222, 4.449], [5.188, 9.747, 9.918], [9.424, 1.17, 7.633], [2.93, 2.695, 10.871], [4.63, 1.721, 3.046], [1.641, 7.146, 7.23], [7.173, 3.668, 10.476], [0.49, 5.057, 5.502], [7.719, 7.649, 6.444], [3.489, 10.859, 7.561], [3.533, 2.048, 8.267], [8.16, 8.355, 3.931], [1.528, 2.13, 2.339], [9.686, 5.93, 7.331], [1.752, 9.618, 2.669], [5.84, 4.438, 1.651], [7.332, 6.228, 2.336], [6.06, 0.142, 7.532], [2.989, 0.076, 0.909], [8.587, 10.248, 6.098], [6.8, 5.017, 7.097], [0.301, 6.169, 10.361], [3.492, 8.535, 0.796], [0.712, 11.048, 6.582], [7.542, 2.85, 8.143], [7.558, 5.672, 9.297], [9.245, 7.693, 10.171], [10.256, 1.607, 3.925], [0.89, 0.39, 9.671], [4.87, 3.154, 6.562], [0.487, 3.18, 0.038], [8.174, 5.47, 4.654], [5.207, 8.435, 7.568], [4.369, 9.983, 2.826], [2.379, 4.7, 8.935], [7.622, 1.556, 5.682], [10.707, 9.977, 4.121], [5.991, 7.257, 0.007], [6.811, 0.128, 3.841], [3.909, 5.384, 7.09], [9.087, 5.5, 0.382], [9.471, 10.622, 10.511], [0.977, 7.291, 1.661], [4.858, 1.019, 5.384], [8.055, 3.27, 2.897], [10.266, 9.602, 8.163], [1.129, 2.593, 7.212], [0.637, 8.785, 10.665], [0.035, 0.314, 1.395], [2.557, 5.41, 0.571], [5.744, 9.642, 5.292], [10.079, 6.601, 2.785], [3.395, 7.326, 9.542], [5.282, 6.699, 5.197], [5.219, 4.099, 9.091], [9.326, 3.392, 6.191], [10.41, 7.719, 5.325], [8.424, 0.449, 1.776], [9.732, 8.941, 1.669]], "Si": [[6.811, 4.229, 8.799], [8.442, 2.253, 6.92], [3.102, 9.855, 1.764]]}}, "run_times": ["melt and quench on the learned potential PET-MAD-S 1.6 (with VASP's single points, to correct its pressure), 6 runs (99 to 103 atoms): 5,740 to 7,279 s each on 4 vCPUs (AMD EPYC).", "r²SCAN+rVV10 relaxation in VASP, 6 runs (99 to 103 atoms): 324 to 1,010 s each on 16 vCPUs (AMD EPYC, Intel Xeon).", "r²SCAN response to a field in VASP, 4 runs (99 to 103 atoms): 653 to 1,092 s each on 16 vCPUs (AMD EPYC, Intel Xeon).", "r²SCAN+rVV10 force constants in VASP, 4 runs (99 to 103 atoms): 361 to 1,007 s each on 16 vCPUs (AMD EPYC, Intel Xeon).", "r²SCAN+rVV10 elastic constants in VASP, 5 runs (99 to 103 atoms): 881 to 1,085 s each on 16 vCPUs (AMD EPYC, Intel Xeon).", "HSE06 levels in VASP, 4 runs (99 to 103 atoms): 228 to 285 s each on 16 vCPUs (AMD EPYC, Intel Xeon).", "r²SCAN optical spectrum in VASP, 4 runs (99 to 103 atoms): 402 to 771 s each on 16 vCPUs (AMD EPYC, Intel Xeon).", "r²SCAN+rVV10 elastic constants in VASP, with no result: 1,100 s on 16 vCPUs (AMD EPYC)."]}